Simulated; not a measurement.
{"formula": "MoN2F5", "space_group": "Immm", "property": "a calculation that gave no result", "of": {"calculation": "the phonons' Boltzmann equation", "settings": {"functional": "r2SCAN+U", "temperature": 300, "grain": 100}}, "method": {"name": "the phonons' Boltzmann equation, for the crystal as relaxed in r²SCAN+U+rVV10 (U = 2.7 eV on Mo)", "program": "dft"}, "notes": ["The remaining notes are on the crystal's structure and ground state.", "r²SCAN+U+rVV10 can choose the wrong magnetic order, or give one to a crystal that really has none.", "A U can give moments to a compound with one d electron that really has none, as it does the metal SrVO₃, and VO₂, whose ions really pair."], "caution": "Some of these results are doubtful; see the notes after them.", "structure": {"cell": {"a": 4.015, "b": 7.359, "c": 8.681}, "sites": [["Mo", "2a", 0, 0, 0], ["N", "4h", 0, 0.0743, 0.5], ["F", "2b", 0, 0.5, 0.5], ["F", "8l", 0, 0.1715, 0.1548]], "relaxed_in": "r²SCAN+U+rVV10 (U = 2.7 eV on Mo)", "starting_structure": "a calculated one from the Alexandria database"}, "ground_state": {"method": "r²SCAN+U+rVV10", "program": "dft", "energy_above_hull_meV_per_atom": 50, "magnetic_order": "antiferromagnetic"}, "notes_on_the_results": {"notes": ["Those differ slightly, which adds to the error of any difference between the runs, and can by itself fail a check.", "The conductivity isn't settled, since in 1 of the first 2 pairs of displaced supercells the electrons settled with other magnetic moments than the crystal's at rest.", "The remaining notes are on the crystal's structure and ground state.", "The gap in r²SCAN+U+rVV10 may be too narrow, but a U on Mo or W can also open a gap in a crystal that is really a metal."]}, "run_times": {"this_calculation": ["Drawing of randomly displaced supercells: 2 s on 4 vCPUs (AMD EPYC).", "r²SCAN+U+rVV10 single point, 3 runs (2×2×2 k-mesh, spin-polarised): from 32 s (48 atoms) to 1.7 min (80 atoms) on 16 vCPUs, summing to 3.5 min.", "r²SCAN+U+rVV10 single point (80 atoms, 2×2×2 k-mesh, spin-polarised): 45 min on 32 vCPUs (Intel Xeon).", "Together these used 25 vCPU-hours."]}}